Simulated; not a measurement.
{"formula": "La12Ru6Sn", "space_group": "Im-3", "property": "optical response and colour of a metal", "method": {"name": "r²SCAN", "program": "dft", "known_error": "In our tests on 21 metals, its reflectance near 633 nm missed the measured one by 4 percentage points in the median, but by 19 to 28 in copper, TiN and AuAl₂, and in an earlier test by 38 in VN."}, "notes": ["The spectrum is that of independent particles, without local fields or spin–orbit coupling. The free electrons' damping isn't calculated, but taken as 0.1 eV. The transitions between bands are smeared by 0.1 eV, and their lifetimes, which would smooth peaks and dips, are left out.", "A reflectance is a flat surface's at normal incidence, and the colour is that of its mirror reflection in daylight. They and ε are means over polarisations. The film is free-standing and has that mean ε, and the sunlight is AM1.5G. The sphere is far smaller than the wavelength, and a value for a range is a mean over photon energy.", "r²SCAN misplaces the f levels of La, so the transitions from or to them are unreliable.", "The lowest plasmon is taken as the first energy at which ε₁ rises through zero with an ε₂ under 2, or under 5 if that zero is sharp. The strongest peak of energy loss can lie far higher. Over 8 eV ε₁ often grazes zero, so the plasmon can be many eV wide, and another zero could have counted. Its energy hasn't been tested against measurement."], "values": {"unscreened_plasma_energy_of_free_electrons_eV": 2.15, "lowest_plasmon_eV": 10.94, "interband_onset_eV": null, "reflectance_percent": {"450 nm": 56, "550 nm": 56, "633 nm": 59, "650 nm": 60}, "permittivity_at_633_nm": {"ε1": -3.2, "ε2": 24}, "interband_ε2": {"0.5 eV": 52, "0.75 eV": 40, "1 eV": 35, "1.25 eV": 35, "1.5 eV": 33, "2 eV": 23, "3 eV": 15, "5 eV": 7.0}, "plasmonic_quality_−ε1/ε2_at_633_nm": 0.13, "colour_CIELAB": {"L*": 80, "a*": 2, "b*": 1, "C*": 2}, "sunlight_absorbed_by_an_opaque_piece_percent": 41, "daylight_through_a_10_nm_film_percent": 21, "absorption_of_a_small_sphere_in_water_um2_per_um3": {"400 to 700 nm": 14, "700 to 1350 nm": 4.1}, "mean_interband_ε2_from_800_to_2500_nm": 37}, "structure": {"cell": {"a": 10.304}, "sites": [["La", "24g", 0, 0.1949, 0.3115], ["Ru", "12e", 0.1334, 0, 0.5], ["Sn", "2a", 0, 0, 0]], "relaxed_in": "r²SCAN", "starting_structure": "a calculated one from the Alexandria database"}, "ground_state": {"method": "r²SCAN", "program": "dft", "energy_above_hull_meV_per_atom": 86, "magnetic_order": "none"}, "notes_on_the_results": {"notes": ["The mean ε₁ first rises through zero at 0.65 eV, but with an ε₂ of 42 that is too damped to count as a plasmon. The lowest zero that is sharp, or has little loss, is the plasmon at 10.94 eV.", "The mean ε₂ of the transitions between bands is already over 1 at 0.3 eV, the lowest energy that is looked at, so no onset is given. A clear window, in which it stays under 1 just above the plasmon, is looked for only where the plasmon lies under 5 eV.", "The absorption of a small sphere of it in water has no strong, clear peak between 0.5 and 5 eV, but rises to 75 μm² per μm³ by 5 eV. The sphere's plasmon needs ε₁ near −3.5 and a small ε₂."]}, "run_times": {"this_property": ["r²SCAN single point with independent-particle optics (19 atoms, 5×5×5 k-mesh, 444 bands, k·p interpolation between the k-points): 7.6 min on 4 vCPUs (Intel Xeon)."]}}